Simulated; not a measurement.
{"formula": "Rb2HgSnTe4", "space_group": "I-42m", "property": "electronic permittivity and Born charges", "method": {"name": "HSE06 perturbation theory, with the ions held, on the structure from r²SCAN+rVV10", "program": "dft", "known_error": "In our tests of HSE06 on 19 crystals without moments, the electronic permittivity was typically 2% from the measured one, and at worst 35% too low."}, "notes": ["The indices and the reflectance, at normal incidence, hold well below the gap and above the vibrations, and the polarisability is by Clausius and Mossotti's relation. A single permittivity is a mean over directions, and the single index and the reflectance follow from the mean electronic permittivity. The principal indices are listed lowest first, and the birefringence is their spread.", "Tensors have x along a and y in the plane of a and b, and a Born tensor is that of the atom at its site's listed position, with a row for each direction of the field.", "The structure's stability wasn't tested in HSE06.", "The values leave out spin–orbit coupling.", "The remaining notes are on the crystal's structure and ground state.", "Without spin–orbit coupling, a narrow gap in r²SCAN+rVV10 of a compound of Sb, Te, Hg or Tl can be too wide as well as too narrow.", "With spin–orbit coupling a gap in r²SCAN+rVV10 is usually too narrow, so it needn't be nearer the real one than the gap without."], "caution": "Some of these results are doubtful; see the notes after them.", "values": {"electronic_permittivity": 7.05, "refractive_index": 2.65, "principal_refractive_indices": [2.465, 2.465, 2.998], "birefringence": 0.532, "reflectance_below_the_gap": 0.205, "electronic_polarisability_Å3_per_formula_unit": 45.7, "electronic_permittivity_tensor": [[6.08, 0, 0], [0, 6.08, 0], [0, 0, 8.99]], "born_charges_e": [{"site": "Rb", "mean": 1.28, "tensor": [[1.42, 0, 0], [0, 1.38, 0], [0, 0, 1.04]]}, {"site": "Hg", "mean": 2.61, "tensor": [[1.99, 0, 0], [0, 1.99, 0], [0, 0, 3.85]]}, {"site": "Sn", "mean": 2.68, "tensor": [[2.01, 0, 0], [0, 2.01, 0], [0, 0, 4.03]]}, {"site": "Te", "mean": -1.96, "tensor": [[-1.7, -0.26, -0.37], [-0.26, -1.7, -0.37], [-0.03, -0.03, -2.49]]}]}, "structure": {"cell": {"a": 8.789, "c": 7.418}, "sites": [["Rb", "4c", 0, 0.5, 0], ["Hg", "2a", 0, 0, 0], ["Sn", "2b", 0, 0, 0.5], ["Te", "8i", 0.1726, 0.1726, 0.2615]], "relaxed_in": "r²SCAN+rVV10", "starting_structure": "a measured one from the Crystallography Open Database"}, "ground_state": {"method": "r²SCAN+rVV10", "program": "dft", "energy_above_hull_meV_per_atom": 0, "magnetic_order": "none"}, "notes_on_the_results": {"notes": ["Where the gap without exact exchange is narrow or closed, as it is here, HSE06's electronic permittivity can be far off."]}, "run_times": {"this_property": ["HSE06 single point (8 atoms, 3×3×3 k-mesh): 17 s on 16 vCPUs (AMD EPYC).", "HSE06 DFPT permittivity and Born charges with their ground state (8 atoms, 3×3×3 k-mesh, further k-points of its own for the field's response): 2.2 min on 32 vCPUs (AMD EPYC).", "Together these used 76 vCPU-minutes."]}}